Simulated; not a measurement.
{"material": "amorphous SiO₂/largely crystalline HfO₂ with an oxide layer of 50% Eu and 50% Nb", "family": "dipole layers between amorphous silica and largely crystalline hafnia", "design": {"dopant": "Eu", "codopant": "Nb", "share": 50}, "added_cations_1e14_per_cm2": {"Eu": 3.63, "Nb": 3.63}, "method": "Learned potentials made this structure. NEP89 quenched the two films, and PET-MAD relaxed them, and then, with every mass set to 25 u, melted the middle of the stack at 5000 K, held it at 3200 K for 4.5 ps, cooled it to 1400 K in 9 ps and then to 100 K, and relaxed it. r²SCAN in VASP at 420 eV (PAW, Γ point, dipole correction) then relaxed it for up to 12 steps, towards 0.12 eV/Å. Atoms tagged 0 stayed where the potentials put them, and those tagged 2 moved as one body. A threshold shift is the vacuum step of a blank, which is the same stack with a layer of HfO₂, less this stack's. The learned potential is poor for open 4f shells, so it melted Y in place of Eu, and only the DFT relaxation tells the two apart. There Eu is trivalent, with its 4f electrons held in the core, so their levels are left out of the gap. Our DFT code has no PAW file of Eu, Gd or Yb with 4f in the core, so VASP calculated these cells. The undoped ones are our DFT code's.", "check_against_measurements": "This method missed its check: for six elements, differences between mean shifts were 0.32 V off, where 0.25 was allowed and predicting no change gives 0.44. That supports a large change's direction, and not its size. The other quantities are unchecked. No measured shift was compared for Eu. No measured shift was compared for Nb.", "limits": "There is no silicon channel, gate metal or fixed charge, and the layer was put at the interface by hand. The potentials have no explicit long-range electrostatics. PET-MAD's energies favour large dipoles more than r²SCAN's do, so it probably exaggerates differences between layers. The slab's free faces can set its gap. The melt's height is fixed by an assumed volume for each oxide, which the added thickness mostly repeats.", "note": "This is one small glass. Its step scatters from glass to glass by 0.6 to 1.2 V, depending on the layer, so only the mean of many is a prediction. A state's shares are of its weight inside VASP's PAW spheres, and another division would give other shares.", "zero_of_the_shifts": "The blank only adds HfO₂ to HfO₂, which should shift nothing, yet its vacuum step lies 0.26 ± 0.05 V from that of the stack with no layer, for an unknown cause. So the zero of these shifts is unsure by about that much, and those from the blank were mostly more negative than the measured ones. This layer's mean shift is negative from the blank and positive from the stack with no layer, so the calculation doesn't show which way it moves a threshold.", "threshold_shift_of_all_cells_V": {"mean": -0.213, "standard_error": 0.067, "cells": 127, "mean_from_the_stack_with_no_layer": 0.052}, "r2SCAN": {"vacuum_step_hafnia_less_silica_eV": -1.086, "slab_gap_eV": 3.323, "highest_filled_state_shares": {"Si": 0.0, "O": 0.89, "Hf": 0.04, "Nb": 0.03, "Eu": 0.05}, "lowest_empty_state_shares": {"Si": 0.01, "O": 0.16, "Hf": 0.04, "Nb": 0.78, "Eu": 0.01}, "threshold_shift_V": -0.442, "largest_force_left_eV_per_angstrom": 0.421, "dopants": {"Eu": {"effective_coordination_number": 5.99, "oxygen_bond_angstrom": 2.314, "share_of_its_oxygens_on_Si": 0.13, "share_of_its_oxygens_on_Hf": 0.78}, "Nb": {"effective_coordination_number": 4.37, "oxygen_bond_angstrom": 1.927, "share_of_its_oxygens_on_Si": 0.39, "share_of_its_oxygens_on_Hf": 0.5}}, "Si_O_Si_bridges": 43, "oxygens_on_one_Si": 10, "O_O_bonds": 0}, "structure_from_the_learned_potentials": {"cell_angstrom": [10.5, 10.5, 30.0], "elements": "Si O O O O O O O O O Si O Si O O Si Si Si O O O O Si O O O O O Si O O Si O O O Si Si O O O O O O O O Si O Si O O Si Si Si O Si Si Si Si O O Si O O Si O O O Si O O Si O O O Hf Hf Hf O O Hf Hf O O O O Hf O O O Hf O O Hf O O O Hf O O Hf Hf Hf O Hf O O O O Hf O Hf O O O Hf Hf O O O O Hf O Hf O Hf O O O O Hf O O O O O O O Hf O O O O Hf Hf O Nb O O Eu Eu O Eu O O O O O O O Nb O O O Nb Nb O Eu O", "tags": "101111111000101100001001001001001111110001001000101111111000110011000111211211111111222211121212121221211221222221112122212122121222112111211222111111111111111111111111", "positions_angstrom": [[8.264, 3.45, 14.456], [1.604, 3.578, 8.823], [10.321, 0.968, 12.545], [1.297, 5.459, 10.514], [7.218, 8.307, 12.202], [8.992, 1.173, 10.254], [6.784, 0.257, 13.223], [5.301, 4.441, 10.546], [5.432, 10.39, 11.047], [5.848, 6.997, 9.185], [1.526, 3.075, 7.289], [8.261, 9.441, 5.558], [10.426, 2.589, 12.681], [1.726, 1.472, 7.224], [9.511, 9.193, 11.561], [2.112, 6.736, 11.027], [8.939, 3.014, 6.204], [4.393, 4.19, 7.231], [9.164, 0.213, 7.681], [5.529, 4.785, 6.173], [4.152, 1.802, 9.89], [5.599, 0.946, 6.387], [9.341, 0.075, 6.064], [2.444, 0.391, 15.445], [7.541, 5.536, 7.743], [2.897, 3.779, 6.626], [4.235, 0.099, 13.423], [0.413, 10.182, 5.802], [8.28, 0.438, 9.002], [1.929, 6.868, 12.618], [4.138, 5.215, 8.464], [7.196, 8.347, 6.19], [0.273, 7.416, 14.612], [2.113, 5.52, 14.999], [0.713, 0.067, 10.189], [9.976, 0.214, 11.179], [1.682, 9.415, 9.655], [9.009, 4.82, 15.011], [1.435, 9.415, 8.042], [3.192, 10.084, 6.154], [8.231, 4.339, 5.501], [0.379, 3.148, 11.23], [5.116, 2.912, 7.927], [6.744, 0.899, 8.717], [8.283, 7.055, 10.058], [7.1, 5.345, 6.183], [7.702, 2.66, 7.228], [7.386, 6.855, 8.686], [3.068, 9.855, 10.33], [7.171, 6.848, 5.503], [1.562, 3.882, 10.417], [4.803, 5.84, 9.781], [4.467, 3.049, 10.918], [8.92, 3.104, 13.028], [4.36, 0.19, 9.877], [8.197, 8.48, 10.896], [5.406, 0.697, 12.464], [1.708, 10.411, 6.785], [7.702, 8.119, 7.72], [9.097, 1.572, 5.413], [6.999, 9.166, 13.58], [6.545, 4.38, 19.0], [4.488, 10.1, 8.383], [6.295, 1.896, 7.525], [1.402, 7.946, 10.229], [7.844, 9.532, 9.739], [5.653, 8.899, 6.208], [4.717, 10.113, 6.774], [10.487, 3.394, 6.715], [2.954, 3.567, 11.203], [1.769, 6.856, 14.218], [3.704, 6.62, 10.672], [4.757, 6.047, 24.587], [3.862, 2.63, 20.65], [2.662, 4.251, 20.496], [6.196, 9.55, 23.06], [0.186, 2.469, 19.125], [6.518, 2.562, 20.912], [1.221, 0.75, 18.862], [7.98, 0.84, 20.489], [5.237, 5.966, 19.364], [5.915, 2.475, 16.939], [9.112, 2.616, 20.517], [3.729, 6.109, 20.688], [2.315, 6.049, 24.536], [0.946, 2.549, 23.055], [10.008, 9.548, 24.587], [5.081, 0.8, 22.769], [1.177, 6.062, 20.916], [5.258, 2.625, 19.142], [1.328, 7.737, 18.863], [10.33, 7.799, 22.772], [5.482, 9.764, 18.791], [5.082, 7.798, 22.774], [4.272, 0.89, 18.739], [10.331, 4.3, 22.771], [2.521, 7.793, 20.491], [2.315, 2.549, 24.528], [6.717, 1.011, 18.943], [8.862, 4.297, 24.164], [6.199, 2.548, 23.065], [7.866, 4.256, 20.493], [10.008, 6.048, 24.587], [7.844, 7.812, 20.405], [3.886, 9.118, 19.996], [5.081, 4.297, 22.773], [2.357, 0.796, 22.573], [0.932, 2.918, 13.882], [0.947, 6.05, 23.061], [2.316, 9.552, 24.534], [3.609, 4.296, 24.161], [7.566, 2.551, 24.543], [7.609, 4.294, 22.58], [9.233, 4.13, 18.374], [0.022, 6.132, 19.198], [2.214, 2.357, 15.276], [7.609, 0.804, 22.58], [4.239, 6.864, 17.878], [7.608, 7.798, 22.579], [4.756, 9.548, 24.584], [3.609, 0.797, 24.159], [1.247, 2.603, 20.856], [6.196, 6.047, 23.063], [9.001, 5.913, 20.537], [3.61, 7.797, 24.162], [7.566, 9.552, 24.534], [6.529, 9.61, 20.743], [2.359, 4.3, 22.575], [9.067, 9.615, 20.567], [8.861, 7.798, 24.163], [10.01, 2.547, 24.584], [10.33, 0.798, 22.769], [6.532, 6.077, 20.996], [9.256, 0.879, 18.674], [4.757, 2.546, 24.587], [9.294, 7.767, 18.949], [0.298, 5.872, 17.065], [10.471, 9.539, 19.055], [7.566, 6.05, 24.536], [8.145, 7.044, 16.33], [6.428, 7.653, 18.932], [2.359, 7.798, 22.578], [0.946, 9.549, 23.059], [8.862, 0.798, 24.163], [4.388, 9.33, 16.739], [5.119, 3.525, 15.568], [1.239, 9.436, 20.87], [1.325, 4.363, 18.957], [7.769, 0.937, 16.989], [2.823, 5.41, 17.069], [3.301, 3.345, 16.624], [5.962, 7.538, 16.499], [6.82, 9.561, 17.216], [5.28, 2.282, 12.108], [5.03, 5.34, 15.926], [3.942, 2.71, 14.343], [2.803, 8.048, 14.741], [8.356, 9.191, 14.512], [10.053, 9.365, 16.942], [3.75, 9.618, 15.038], [6.673, 3.567, 14.393], [4.024, 4.345, 18.867], [0.648, 2.916, 16.786], [9.904, 4.289, 16.604], [9.416, 8.159, 15.699], [5.76, 8.61, 14.488], [2.794, 0.677, 20.368], [8.704, 2.497, 15.715]]}, "structure_after_r2SCAN": {"cell_angstrom": [10.5, 10.5, 30.0], "elements": "Si O O O O O O O O O Si O Si O O Si Si Si O O O O Si O O O O O Si O O Si O O O Si Si O O O O O O O O Si O Si O O Si Si Si O Si Si Si Si O O Si O O Si O O O Si O O Si O O O Hf Hf Hf O O Hf Hf O O O O Hf O O O Hf O O Hf O O O Hf O O Hf Hf Hf O Hf O O O O Hf O Hf O O O Hf Hf O O O O Hf O Hf O Hf O O O O Hf O O O O O O O Hf O O O O Hf Hf O Nb O O Eu Eu O Eu O O O O O O O Nb O O O Nb Nb O Eu O", "tags": "101111111000101100001001001001001111110001001000101111111000110011000111211211111111222211121212121221211221222221112122212122121222112111211222111111111111111111111111", "positions_angstrom": [[8.496, 4.006, 14.338], [1.604, 3.578, 8.823], [10.276, 1.027, 12.569], [1.323, 5.469, 10.59], [7.238, 8.311, 12.169], [8.973, 1.189, 10.255], [6.914, 0.321, 13.107], [5.364, 4.479, 10.507], [5.439, 10.386, 11.035], [5.848, 6.997, 9.185], [1.526, 3.075, 7.289], [8.261, 9.441, 5.558], [10.515, 2.638, 12.666], [1.726, 1.472, 7.224], [9.516, 9.224, 11.568], [2.135, 6.779, 11.032], [8.939, 3.014, 6.204], [4.393, 4.19, 7.231], [9.164, 0.213, 7.681], [5.529, 4.785, 6.173], [4.172, 1.812, 9.897], [5.599, 0.946, 6.387], [9.341, 0.075, 6.064], [2.547, 0.731, 15.378], [7.541, 5.536, 7.743], [2.897, 3.779, 6.626], [4.312, 0.365, 13.395], [0.413, 10.182, 5.802], [8.28, 0.438, 9.002], [2.054, 7.025, 12.617], [4.138, 5.215, 8.464], [7.196, 8.347, 6.19], [0.36, 7.906, 14.444], [1.759, 5.653, 14.987], [0.698, 0.086, 10.201], [9.963, 0.256, 11.197], [1.667, 9.436, 9.66], [9.352, 5.38, 14.68], [1.435, 9.415, 8.042], [3.192, 10.084, 6.154], [8.231, 4.339, 5.501], [0.475, 3.091, 11.188], [5.116, 2.912, 7.927], [6.744, 0.899, 8.717], [8.308, 7.053, 10.04], [7.1, 5.345, 6.183], [7.702, 2.66, 7.228], [7.386, 6.855, 8.686], [3.054, 9.883, 10.335], [7.171, 6.848, 5.503], [1.62, 3.901, 10.411], [4.809, 5.855, 9.77], [4.541, 3.087, 10.879], [9.09, 3.32, 13.013], [4.357, 0.197, 9.875], [8.23, 8.479, 10.878], [5.516, 0.781, 12.395], [1.708, 10.411, 6.785], [7.702, 8.119, 7.72], [9.097, 1.572, 5.413], [7.047, 9.23, 13.506], [6.893, 4.962, 18.835], [4.488, 10.1, 8.383], [6.295, 1.896, 7.525], [1.397, 7.954, 10.207], [7.858, 9.527, 9.725], [5.653, 8.899, 6.208], [4.717, 10.113, 6.774], [10.487, 3.394, 6.715], [3.034, 3.618, 11.167], [1.756, 7.088, 14.2], [3.709, 6.638, 10.647], [5.146, 6.643, 24.408], [4.245, 3.236, 20.47], [3.017, 4.83, 20.313], [6.585, 10.146, 22.881], [0.518, 3.086, 18.902], [6.901, 3.14, 20.73], [1.542, 1.346, 18.634], [8.346, 1.452, 20.325], [5.576, 6.521, 19.256], [6.192, 3.026, 16.786], [9.477, 3.228, 20.326], [4.066, 6.676, 20.542], [2.705, 6.645, 24.356], [1.335, 3.145, 22.876], [10.397, 10.145, 24.407], [5.47, 1.396, 22.59], [1.523, 6.663, 20.746], [5.629, 3.188, 18.954], [1.638, 8.351, 18.702], [10.719, 8.395, 22.593], [5.852, 10.316, 18.687], [5.472, 8.394, 22.594], [4.667, 1.453, 18.571], [10.721, 4.896, 22.592], [2.857, 8.369, 20.314], [2.705, 3.146, 24.349], [7.102, 1.554, 18.766], [9.251, 4.894, 23.985], [6.588, 3.145, 22.886], [8.226, 4.84, 20.31], [10.397, 6.644, 24.407], [8.179, 8.399, 20.262], [4.232, 9.672, 19.826], [5.471, 4.894, 22.593], [2.746, 1.393, 22.394], [1.085, 2.944, 13.811], [1.336, 6.646, 22.881], [2.705, 10.149, 24.354], [3.998, 4.893, 23.982], [7.956, 3.148, 24.363], [7.999, 4.89, 22.4], [9.658, 4.763, 18.18], [0.331, 6.732, 19.045], [2.436, 2.716, 15.202], [7.998, 1.4, 22.401], [4.546, 7.403, 17.796], [7.998, 8.395, 22.4], [5.146, 10.144, 24.405], [3.999, 1.393, 23.979], [1.606, 3.228, 20.634], [6.585, 6.644, 22.883], [9.34, 6.5, 20.372], [4.0, 8.393, 23.983], [7.955, 10.148, 24.354], [6.892, 10.207, 20.607], [2.748, 4.896, 22.395], [9.414, 10.22, 20.42], [9.25, 8.394, 23.984], [10.399, 3.144, 24.405], [10.719, 1.394, 22.589], [6.898, 6.644, 20.84], [9.622, 1.463, 18.554], [5.146, 3.142, 24.408], [9.614, 8.379, 18.833], [0.41, 6.711, 16.916], [10.798, 10.129, 18.916], [7.956, 6.646, 24.356], [8.351, 7.226, 16.488], [6.724, 8.24, 18.856], [2.748, 8.394, 22.399], [1.336, 10.145, 22.88], [9.251, 1.394, 23.984], [4.578, 9.809, 16.591], [5.314, 3.986, 15.399], [1.582, 10.015, 20.698], [1.692, 5.03, 18.74], [8.209, 1.362, 16.81], [3.105, 5.928, 16.923], [3.552, 3.767, 16.513], [6.21, 7.952, 16.373], [7.03, 10.063, 17.043], [5.455, 2.355, 12.008], [5.118, 5.827, 15.729], [4.101, 3.112, 14.189], [2.906, 8.08, 14.912], [8.318, 9.138, 14.545], [10.128, 9.923, 16.795], [3.77, 9.843, 14.971], [6.908, 4.148, 14.248], [4.378, 4.91, 18.692], [0.935, 3.457, 16.67], [10.287, 4.938, 16.329], [9.594, 8.397, 15.798], [5.716, 8.786, 14.328], [3.135, 1.266, 20.164], [8.938, 3.21, 15.704]]}, "run_times": ["melt and quench of 2 cells with the learned potential PET-MAD, 64 runs (168 atoms): 2,501 to 6,194 s each on 4 vCPUs (AMD EPYC, Intel Xeon).", "r²SCAN relaxation in VASP, 128 runs (168 atoms): 1,434 to 18,487 s each on 16 vCPUs (AMD EPYC, Intel Xeon).", "HSE06 single point in VASP, 4 runs (168 atoms): 1,682 to 2,807 s each on 16 vCPUs (AMD EPYC, Intel Xeon)."]}